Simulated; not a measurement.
{"title": "Ligand exchange on a hydrogen-ended face, on Si(100)-(2×1), with one H on each dimer atom: VOCl₃ binds at Si–H and loses Cl as HCl", "sort": "ligand exchange on a hydrogen-ended face", "process": "Steps of this sort occur in a precursor's half-cycle of atomic layer deposition. These molecules and this surface are one of many combinations that were calculated for comparison, and need not be a working process.", "equation": "Si–H* + VOCl₃ → Si–VOCl₂* + HCl", "notation": "A star marks what is bound to the surface.", "surface": "Si(100)-(2×1), with one H on each dimer atom", "molecules": ["VOCl₃, trichlorooxovanadium", "HCl, hydrogen chloride"], "series": [{"series": "on several surfaces: VOCl₃ binds at X–H and loses Cl as HCl", "what_changes": "the surface", "here": "Si(100)-(2×1), with one H on each dimer atom"}, {"series": "on Si(100)-(2×1), with one H on each dimer atom: MOCl₃ binds at Si–H and loses Cl as HCl", "what_changes": "the central atom M", "here": "V"}, {"series": "on Si(100)-(2×1), with one H on each dimer atom: VOL₃ binds at Si–H and loses L as HL", "what_changes": "the ligand L", "here": "Cl"}, {"series": "on Si(100)-(2×1), with one H on each dimer atom: a precursor of V binds at Si–H and loses Cl as HCl", "what_changes": "the rest of the precursor", "here": "VOCl₃"}], "method": {"slab": "The slab was cut from the bulk crystal, with 7 atomic layers and an H-capped back. The lowest 2 layers and their H are held. The cell has r²SCAN+rVV10's own lattice constants. This is the flat monohydride, whereas a wafer that was last cleaned in HF is rougher and richer in H. For this record DFT relaxed all but the 32 held atoms of the slab's 80 (Si₅₆H₂₄), in a periodic cell of 10.87 by 10.87 Å at 90° (1.18 nm²) that is 27.5 Å high.", "dft": "Plane-wave PAW DFT in our DFT code, with a cutoff of 540 eV (around which the plane waves fade out), a 2×2 mesh of k-points shifted from Γ by 0.5 and 0.5 of a step, Gaussian smearing of 0.01 eV and a dipole correction. Each gas is one molecule in a box, at the same cutoff. Structures were converged on r²SCAN+rVV10's own forces, to 0.03 eV/Å unless a doubt says otherwise, by our optimiser, in which a learned potential only chooses the next point. Each energy is then a single point with a search for lower electronic states, magnetic ones included. The values in HSE06-D3(BJ), rev-vdW-DF2 and RPBE are such single points on r²SCAN+rVV10's structures, and not those methods' own minima or saddles. RPBE has no dispersion term, so can put a state that dispersion binds, as it does a large adsorbed molecule, far too high.", "search": "Paths were searched with the potential PET-MAD (PET-MAD-S 1.6, learned from r²SCAN without spin), with D3(BJ) added. From 2 choices of reacting atoms it relaxed 204 poses with the bonds half made, tried to climb from 16 of them to saddles, and drove the bonds from 20 other starts, and found 33 paths, repeats included. A second learned potential made 123 further searches for saddles and relaxed 200 poses of the adsorbed gas. 6 of the lowest paths were then tried in DFT. The record gives one that runs downhill from the gas if there is one, and otherwise the lowest, preferring those without side reactions. Each saddle has a negative curvature in DFT, and was followed down on both sides. A lower path, or another reaction altogether, may exist. Any barrier between the gas and the path's start wasn't searched for in DFT.", "clusters": "A value “on a cluster” is the slab's in HSE06-D3(BJ), plus the named method's less HSE06-D3(BJ)'s on H10Cl3OSi4V, which is cut from each structure around the reacting atoms, with H on its 8 cut bonds. A gas is its own cluster. Those runs are our DFT code's, all-electron and scalar-relativistic, with the functionals in x2c-TZVPPall with added diffuse functions, and with no counterpoise correction. CCSD(T) is on restricted Hartree–Fock orbitals, with a frozen core and frozen natural orbitals, in x2c-TZVPPall, and MP2 adds the step to x2c-QZVPPall with diffuse functions, without extrapolating. Whatever the cluster leaves out, such as most of a molecule's binding by dispersion, stays the hybrid's. As a test of the cut, the change from r²SCAN+rVV10 to HSE06-D3(BJ) in the barrier differs by 0.04 eV between cluster and slab, or 3% of that value.", "zero_point_terms": "They are harmonic, from the vibrations of 11 atoms at and around the reacting bonds, with all the others held. Each is for r²SCAN+rVV10's own states, and needn't suit a method whose value is between others.", "warnings": "The optimiser's points go through the program's interface for dynamics, which can warn of a trajectory's energy whenever the search jumps to an unrelated structure. A real change of electronic state at a given structure shows against its single point, and is then listed as a doubt."}, "known_errors": ["This sort of step hasn't been checked against measurements. Where 17 of our saddles' energies from the gas were set against experiments, mostly for small molecules on silicon and metals, r²SCAN+rVV10 was off by 0.38 eV on average (70% of their mean size), and too low in 16. On the same structures the error was 0.30 eV (55%) in rev-vdW-DF2, 0.28 eV (51%) in RPBE.", "In 97 random steps of this kind, searched with one potential, a second search with twice the tries found a path more than 0.1 eV lower, or one with no barrier, in 16, where barriers averaged 0.9 eV. Three slower ones hadn't ended, and neither search can find a mechanism that wasn't among its routes.", "On our structures, mostly of non-metals, VASP's single points repeated 133 of r²SCAN+rVV10's barriers to 0.008 eV on average (1% of their mean size), and 159 reaction energies to 0.012 eV (1%). A finer k-mesh moved such values by under 0.01 eV on average (under 1%), and by 0.17 eV at most.", "Energies are electronic ones, extrapolated to no smearing, with no zero-point, thermal or entropy terms and no spin–orbit coupling. They hold for this slab and coverage, and the slab's size wasn't varied for this case."], "doubts": ["Some of these results are doubtful; see the notes after them."], "reacting_bonds": {"site_and_mechanism": "at a SiH bonded to three Si, with that group's own hydrogen", "bonds_to_form": ["H79–Cl84", "V81–Si55"], "bonds_to_break": ["Si55–H79"], "bonds_free_to_break_or_stay": ["V81–Cl84"]}, "outcome": "One saddle was found on the path.", "values": [{"quantity": "barrier", "definition": "The energy of the saddle less that of the path's start.", "eV": {"r²SCAN+rVV10": 1.37, "CCSD(T) on a cluster": null, "HSE06-D3(BJ)": 1.25, "rev-vdW-DF2": 1.35, "RPBE": 1.64, "ωB97M-V on a cluster": 1.42}, "agreement": "The slab's 3 methods with dispersion span 0.12 eV, or 9% of r²SCAN+rVV10's value.", "zero_point_term_to_add_eV": {"r²SCAN+rVV10": -0.09}}, {"quantity": "saddle's energy from the gas", "definition": "The energy of the saddle less that of the reactants apart. It's negative where the saddle lies below the gas's level.", "eV": {"r²SCAN+rVV10": 0.99, "CCSD(T) on a cluster": null, "HSE06-D3(BJ)": 0.73, "rev-vdW-DF2": 0.98, "RPBE": 1.95, "ωB97M-V on a cluster": 0.93}, "agreement": "The slab's 3 methods with dispersion agree on the sign, and span 0.26 eV, or 26% of r²SCAN+rVV10's value. RPBE, without dispersion, has the same sign as r²SCAN+rVV10.", "zero_point_term_to_add_eV": {"r²SCAN+rVV10": -0.08}}, {"quantity": "reverse barrier", "definition": "The energy of the saddle less that of the path's end.", "eV": {"r²SCAN+rVV10": 0.15, "CCSD(T) on a cluster": null, "HSE06-D3(BJ)": 0.21, "rev-vdW-DF2": 0.13, "RPBE": 0.11, "ωB97M-V on a cluster": 0.35}, "agreement": "The slab's 3 methods with dispersion span 0.08 eV, or 53% of r²SCAN+rVV10's value.", "zero_point_term_to_add_eV": {"r²SCAN+rVV10": -0.07}}, {"quantity": "largest rise", "definition": "Each method's own largest rise from one state to a later one, between the reactants and the products, among the states that it calculated. In r²SCAN+rVV10 it's from the path's start to the saddle.", "eV": {"r²SCAN+rVV10": 1.37, "CCSD(T) on a cluster": null, "HSE06-D3(BJ)": 1.25, "rev-vdW-DF2": 1.35, "RPBE": 1.95, "ωB97M-V on a cluster": 1.42}, "agreement": "The slab's 3 methods with dispersion span 0.12 eV, or 9% of r²SCAN+rVV10's value.", "zero_point_term_to_add_eV": {"r²SCAN+rVV10": -0.09}}, {"quantity": "adsorption energy", "definition": "The energy of the path's start less that of the reactants apart. It's negative where the gas binds, before it reacts. Only places near the reacting sites were searched.", "eV": {"r²SCAN+rVV10": -0.38, "CCSD(T) on a cluster": null, "HSE06-D3(BJ)": -0.53, "rev-vdW-DF2": -0.36, "RPBE": 0.31, "ωB97M-V on a cluster": -0.49}, "agreement": "The slab's 3 methods with dispersion agree on the sign, and span 0.17 eV, or 45% of r²SCAN+rVV10's value. RPBE, without dispersion, has the opposite sign to r²SCAN+rVV10.", "zero_point_term_to_add_eV": {"r²SCAN+rVV10": 0.01}}, {"quantity": "reaction energy", "definition": "The energy of the products apart less that of the reactants apart. It's negative where the step releases energy. The surface after was relaxed from this path's end, and may not be in its lowest form.", "eV": {"r²SCAN+rVV10": 0.64, "CCSD(T) on a cluster": null, "HSE06-D3(BJ)": 0.28, "rev-vdW-DF2": 0.61, "RPBE": 1.08, "ωB97M-V on a cluster": 0.26}, "agreement": "The slab's 3 methods with dispersion agree on the sign, and span 0.36 eV, or 56% of r²SCAN+rVV10's value. RPBE, without dispersion, has the same sign as r²SCAN+rVV10.", "zero_point_term_to_add_eV": {"r²SCAN+rVV10": -0.05}}, {"quantity": "reaction energy before anything leaves", "definition": "The energy of the path's end less that of the reactants apart.", "eV": {"r²SCAN+rVV10": 0.84, "CCSD(T) on a cluster": null, "HSE06-D3(BJ)": 0.52, "rev-vdW-DF2": 0.85, "RPBE": 1.84, "ωB97M-V on a cluster": 0.58}, "agreement": "The slab's 3 methods with dispersion agree on the sign, and span 0.33 eV, or 39% of r²SCAN+rVV10's value. RPBE, without dispersion, has the same sign as r²SCAN+rVV10.", "zero_point_term_to_add_eV": {"r²SCAN+rVV10": -0.01}}, {"quantity": "desorption energy of what leaves", "definition": "The energy of the products apart less that of the path's end. It includes the surface's relaxation afterwards, and no barrier to it was searched for.", "eV": {"r²SCAN+rVV10": -0.2, "CCSD(T) on a cluster": null, "HSE06-D3(BJ)": -0.23, "rev-vdW-DF2": -0.24, "RPBE": -0.76, "ωB97M-V on a cluster": -0.31}, "agreement": "The slab's 3 methods with dispersion agree on the sign, and span 0.04 eV, or 20% of r²SCAN+rVV10's value. RPBE, without dispersion, has the same sign as r²SCAN+rVV10.", "zero_point_term_to_add_eV": {"r²SCAN+rVV10": -0.05}}], "rate_constants": {"about": "log₁₀ of rates in s⁻¹ over one saddle at one site, by harmonic transition-state theory. Each takes its method's energies, and r²SCAN+rVV10's quantum vibrations of the atoms that the zero-point terms cover, with those under 50 cm⁻¹ raised to that. The spread is that of the methods with dispersion. It isn't the whole error, since tunnelling, other paths, anharmonic motion and the other atoms' entropy are left out. None is given where a barrier is too low for the theory, or from a molecule that the method binds by under 3kT. They haven't been checked against measurements, and aren't rates of growth or etching.", "tables": [{"of": "From the gas over the saddle. It's for a free site and an ideal gas at 1 Torr, and holds while adsorbed molecules mostly desorb again. None is given where they would mostly fill the site.", "rates": [{"celsius": 100, "log10_per_second": {"r²SCAN+rVV10": -12.1, "HSE06-D3(BJ)": -8.5, "rev-vdW-DF2": -12.0, "RPBE": -25.0, "ωB97M-V on a cluster": -11.3}, "spread_in_decades": 3.6}, {"celsius": 200, "log10_per_second": {"r²SCAN+rVV10": -9.2, "HSE06-D3(BJ)": -6.4, "rev-vdW-DF2": -9.1, "RPBE": -19.4, "ωB97M-V on a cluster": -8.6}, "spread_in_decades": 2.8}, {"celsius": 300, "log10_per_second": {"r²SCAN+rVV10": -7.3, "HSE06-D3(BJ)": -5.0, "rev-vdW-DF2": -7.3, "RPBE": -15.8, "ωB97M-V on a cluster": -6.8}, "spread_in_decades": 2.3}, {"celsius": 400, "log10_per_second": {"r²SCAN+rVV10": -5.9, "HSE06-D3(BJ)": -4.0, "rev-vdW-DF2": -5.9, "RPBE": -13.1, "ωB97M-V on a cluster": -5.5}, "spread_in_decades": 1.9}]}, {"of": "From the path's start over the saddle. The molecule can desorb instead, so this doesn't rank gases by how readily they react.", "rates": [{"celsius": 100, "log10_per_second": {"r²SCAN+rVV10": -5.0, "HSE06-D3(BJ)": -3.4, "rev-vdW-DF2": -4.7, "RPBE": null, "ωB97M-V on a cluster": -5.7}, "spread_in_decades": 2.3}, {"celsius": 200, "log10_per_second": {"r²SCAN+rVV10": -1.3, "HSE06-D3(BJ)": 0.0, "rev-vdW-DF2": -1.0, "RPBE": null, "ωB97M-V on a cluster": -1.8}, "spread_in_decades": 1.8}, {"celsius": 300, "log10_per_second": {"r²SCAN+rVV10": 1.2, "HSE06-D3(BJ)": 2.2, "rev-vdW-DF2": 1.4, "RPBE": null, "ωB97M-V on a cluster": 0.7}, "spread_in_decades": 1.5}, {"celsius": 400, "log10_per_second": {"r²SCAN+rVV10": 2.9, "HSE06-D3(BJ)": 3.8, "rev-vdW-DF2": 3.1, "RPBE": null, "ωB97M-V on a cluster": 2.5}, "spread_in_decades": 1.3}]}]}, "notes": ["A separate search over sites and conformers found no product of this equation alone that lies more than 0.05 eV below this path's.", "CCSD(T) on a cluster gave no energy for the arriving gas, the path's start, the saddle, the path's end and the surface after the step. Its T₁ diagnostic of 0.033 is too large for one reference to be trusted."], "states": {"about": "All of these are r²SCAN+rVV10's, unless a key names another method. An atom's number is its place in the cell, and a bonded neighbour is any atom within about 1.3 times the sum of the covalent radii, which at a saddle can be a mere contact. Energies count from the surface before the step, with any arriving gas far away. An imaginary wavenumber is from DFT's curvature along a direction that the optimiser's model gave, so its size is a lower limit. Stiff vibrations are the harmonic ones above 1300 cm⁻¹, of the atoms around the reacting bonds alone. Bader's charges are left out where their basins were doubtful, and on a slab with covalent bonds between like atoms, where their signs can mislead. Löwdin's are on another scale, and are too positive by the electrons that their orbitals miss, as their mean shows. A slab's gap and edges are those of the whole thin slab at its k-points, surface states and underside included, so they aren't the material's own. Those points omit Γ, so they can overstate even the slab's gap, and serve only to compare states. Where a molecule has no bound empty level, its LUMO is a state of its box. The dipole is the whole cell's, and is positive where its positive end is on top.", "in_order": [{"state": "the surface before the step", "is": "a minimum", "lengths_Å": {"Si55–H79": 1.49}, "stiff_vibrations_per_cm": [2155, 2161], "bonded_neighbours_Å": {"Si55": "H79 1.49, Si42 2.36, Si47 2.36, Si54 2.41", "H79": "Si55 1.49"}, "loewdin_charges_e": {"Si55": 0.15, "H79": -0.04, "mean of all atoms": 0.04}, "gap_eV": {"r²SCAN+rVV10": 1.69, "HSE06-D3(BJ)": 2.12}, "band_edges_from_the_vacuum_eV": {"r²SCAN+rVV10": {"highest_filled": -5.24, "lowest_empty": -3.56}, "HSE06-D3(BJ)": {"highest_filled": -5.49, "lowest_empty": -3.37}}, "dipole_e_Å": 0.04}, {"state": "the arriving gas", "is": "a molecule of VOCl₃", "lengths_Å": {"V81–Cl84": 2.14}, "bonded_neighbours_Å": {"V81": "O82 1.56, Cl85 2.14, Cl83 2.14, Cl84 2.14", "Cl84": "V81 2.14"}, "loewdin_charges_e": {"V81": 1.2, "Cl84": -0.24, "mean of all atoms": 0.03}, "homo_lumo_gap_eV": {"r²SCAN+rVV10": 3.47, "HSE06-D3(BJ)": 4.54}}, {"state": "the path's start", "is": "a minimum", "energy_eV": -0.38, "lengths_Å": {"H79–Cl84": 2.96, "V81–Si55": 4.2, "Si55–H79": 1.49, "V81–Cl84": 2.14}, "stiff_vibrations_per_cm": [2155, 2189], "bonded_neighbours_Å": {"Si55": "H79 1.49, Si42 2.36, Si47 2.36, Si54 2.40", "H79": "Si55 1.49", "V81": "O82 1.57, Cl83 2.14, Cl85 2.14, Cl84 2.14", "Cl84": "V81 2.14"}, "loewdin_charges_e": {"Si55": 0.16, "H79": -0.07, "V81": 1.19, "Cl84": -0.24, "mean of all atoms": 0.04}, "gap_eV": {"r²SCAN+rVV10": 0.06, "HSE06-D3(BJ)": 0.56}, "dipole_e_Å": 0.06}, {"state": "the saddle", "is": "a saddle", "energy_eV": 0.99, "lengths_Å": {"H79–Cl84": 1.41, "V81–Si55": 2.71, "Si55–H79": 2.01, "V81–Cl84": 2.49}, "angles_deg": {"Si55–H79–Cl84": 155, "V81–Cl84–H79": 68, "H79–Si55–V81": 58, "Cl84–V81–Si55": 80}, "imaginary_wavenumber_per_cm": 486, "stiff_vibrations_per_cm": [1504, 2177], "bonded_neighbours_Å": {"Si55": "Si47 2.36, Si42 2.40, Si54 2.42, V81 2.71", "H79": "Cl84 1.41", "V81": "O82 1.56, Cl85 2.17, Cl83 2.19, Cl84 2.49, Si55 2.71", "Cl84": "H79 1.41, V81 2.49"}, "loewdin_charges_e": {"Si55": -0.1, "H79": 0.18, "V81": 1.12, "Cl84": -0.12, "mean of all atoms": 0.04}, "gap_eV": {"r²SCAN+rVV10": 0.57, "HSE06-D3(BJ)": 1.4}, "dipole_e_Å": -0.31}, {"state": "the path's end", "is": "a minimum", "energy_eV": 0.84, "lengths_Å": {"H79–Cl84": 1.32, "V81–Si55": 2.64, "Si55–H79": 2.81, "V81–Cl84": 2.5}, "stiff_vibrations_per_cm": [2171, 2384], "bonded_neighbours_Å": {"Si55": "Si47 2.37, Si42 2.38, Si54 2.42, V81 2.64", "H79": "Cl84 1.32", "V81": "O82 1.57, Cl85 2.17, Cl83 2.21, Cl84 2.50, Si55 2.64", "Cl84": "H79 1.32, V81 2.50"}, "loewdin_charges_e": {"Si55": -0.1, "H79": 0.23, "V81": 1.1, "Cl84": -0.02, "mean of all atoms": 0.04}, "gap_eV": {"r²SCAN+rVV10": 0.65, "HSE06-D3(BJ)": 1.48}, "dipole_e_Å": -0.3}, {"state": "the surface after the step", "is": "a minimum", "lengths_Å": {"V81–Si55": 2.48}, "stiff_vibrations_per_cm": [2167], "bonded_neighbours_Å": {"Si55": "Si47 2.35, Si42 2.37, Si54 2.41, V81 2.48", "V81": "O82 1.57, Cl85 2.15, Cl83 2.15, Si55 2.48"}, "loewdin_charges_e": {"Si55": -0.1, "V81": 1.1, "mean of all atoms": 0.04}, "gap_eV": {"r²SCAN+rVV10": 0.65, "HSE06-D3(BJ)": 1.43}, "band_edges_from_the_vacuum_eV": {"r²SCAN+rVV10": {"highest_filled": -5.52, "lowest_empty": -4.87}, "HSE06-D3(BJ)": {"highest_filled": -5.76, "lowest_empty": -4.33}}, "dipole_e_Å": -0.14}, {"state": "the leaving gas", "is": "a molecule of HCl", "lengths_Å": {"H79–Cl84": 1.28}, "stiff_vibrations_per_cm": [2972], "bonded_neighbours_Å": {"H79": "Cl84 1.28", "Cl84": "H79 1.28"}, "loewdin_charges_e": {"H79": 0.28, "Cl84": -0.19, "mean of all atoms": 0.05}, "homo_lumo_gap_eV": {"r²SCAN+rVV10": 7.77, "HSE06-D3(BJ)": 8.29}}]}, "structures": {"about": "Positions in Å of the reacting groups and the atoms that hold them, with the vacuum along +z. The slab is periodic in its plane, so two bonded atoms may be printed a cell apart. The minima and saddles are r²SCAN+rVV10's.", "the path's start": "Si42 6.87 9.43 13.72; Si47 9.59 12.15 13.74; Si54 10.38 8.64 14.93; Si55 8.68 10.33 14.93; H79 8.32 10.64 16.35; V81 7.77 13.10 17.95; O82 8.02 13.43 16.44; Cl83 7.22 14.91 18.94; Cl84 6.20 11.65 18.14; Cl85 9.58 12.35 18.79", "the saddle": "Si42 6.87 9.42 13.71; Si47 9.59 12.15 13.73; Si54 10.35 8.63 14.96; Si55 8.68 10.37 14.98; H79 6.85 10.49 15.82; V81 8.26 11.59 17.37; O82 8.22 13.03 16.77; Cl83 7.51 11.55 19.42; Cl84 5.93 10.89 16.80; Cl85 10.34 11.01 17.64", "the path's end": "Si42 6.88 9.44 13.72; Si47 9.59 12.14 13.74; Si54 10.35 8.66 14.96; Si55 8.65 10.38 15.01; H79 5.93 10.24 15.70; V81 8.24 11.60 17.31; O82 8.16 13.03 16.66; Cl83 7.38 11.63 19.34; Cl84 5.90 10.83 16.88; Cl85 10.31 11.08 17.68"}, "notes_on_the_results": {"doubts": ["The products apart lie below the path's end, so the surface or the molecule has rearranged, and the desorption energy is no plain binding energy."]}, "run_times": ["search for the step's paths with the learned potential PET-MAD and D3(BJ) (85 atoms): 2,080 s on 16 vCPUs (AMD EPYC).", "first guesses at the step's saddles with the learned potential PET-MAD and D3(BJ) (85 atoms): 129 s on 16 vCPUs (Intel Xeon).", "searches for saddles and their ends with a learned potential, and not DFT, 3 runs (85 atoms): 6 to 150 s each on one shared H100.", "turning groups about their bonds, with no energies: 2 s on 4 vCPUs (AMD EPYC).", "relaxations with a learned potential, and not DFT, 2 runs (83 to 85 atoms): 19 to 20 s each on one shared H100.", "checks of the proposed structures with the learned potential PET-MAD and D3(BJ), 2 runs (85 atoms): 22 to 114 s each on 8 vCPUs (AMD EPYC).", "r²SCAN+rVV10 relaxation in our DFT code, with the learned potential PET-MAD choosing the steps, 10 runs (80 to 85 atoms): 29 to 203 s each on 16 vCPUs (AMD EPYC, Intel Xeon).", "r²SCAN+rVV10 single point in our DFT code, with a search for lower electronic states, 13 runs (80 to 85 atoms): 55 to 711 s each on 16 vCPUs (AMD EPYC, Intel Xeon).", "r²SCAN+rVV10 relaxation of a molecule in our DFT code, with the learned potential PET-MAD choosing the steps, 2 runs (2 to 5 atoms): 21 to 22 s each on 8 vCPUs (AMD EPYC, Intel Xeon).", "r²SCAN+rVV10 single point of a molecule in our DFT code, with a search for lower electronic states, 2 runs (2 to 5 atoms): 24 to 38 s each on 8 vCPUs (AMD EPYC, Intel Xeon).", "r²SCAN+rVV10 search for saddles and their ends in our DFT code, with the learned potential PET-MAD choosing the steps (85 atoms): 869 s on 16 vCPUs (AMD EPYC).", "search for the lowest product with the learned potential PET-MAD and D3(BJ) (85 atoms): 148 s on 16 vCPUs (AMD EPYC).", "rev-vdW-DF2 single point of a molecule in our DFT code, with a search for lower electronic states, 2 runs (2 to 5 atoms): 19 to 45 s each on 8 vCPUs (AMD EPYC, Intel Xeon).", "RPBE single point of a molecule in our DFT code, with a search for lower electronic states, 2 runs (2 to 5 atoms): 12 to 22 s each on 8 vCPUs (AMD EPYC, Intel Xeon).", "HSE06-D3(BJ) single point of a molecule in our DFT code, with a search for lower electronic states, 2 runs (2 to 5 atoms): 18 to 84 s each on 8 vCPUs (AMD EPYC 9755, Intel Xeon).", "rev-vdW-DF2 single point in our DFT code, with a search for lower electronic states (80 atoms): 41 s on 16 vCPUs (AMD EPYC).", "RPBE single point in our DFT code, with a search for lower electronic states (80 atoms): 24 s on 16 vCPUs (AMD EPYC).", "HSE06-D3(BJ) single point in our DFT code, with a search for lower electronic states (80 atoms): 13 s on one H200.", "rev-vdW-DF2 single points on 4 structures in our DFT code, with a search for lower electronic states (85 atoms): 1,079 s on 16 vCPUs (Intel Xeon).", "RPBE single points on 4 structures in our DFT code, with a search for lower electronic states (85 atoms): 285 s on 16 vCPUs (AMD EPYC).", "HSE06-D3(BJ) single points on 4 structures in our DFT code, with a search for lower electronic states (85 atoms): 1,952 s on 16 vCPUs (AMD EPYC).", "r²SCAN+rVV10 force constants by finite differences in our DFT code, 5 runs (80 to 85 atoms): 297 to 835 s each on 16 vCPUs (AMD EPYC, Intel Xeon).", "r²SCAN+rVV10 force constants by finite differences in our DFT code, 2 runs (2 to 5 atoms): 90 to 197 s each on 8 vCPUs (Intel Xeon).", "single points of a molecule or a capped cluster in HSE06-D3(BJ), ωB97M-V, r²SCAN+rVV10, in a triple-zeta basis, in our DFT code, 7 runs (2 to 19 atoms): 7 to 104 s each on 8 vCPUs (AMD EPYC, AMD EPYC 9755, Intel Xeon).", "CCSD(T) of a molecule or a capped cluster in a triple-zeta basis, with MP2 in a quadruple-zeta one, in our DFT code, 2 runs (2 to 14 atoms): 7 to 60 s each on 8 vCPUs (AMD EPYC, Intel Xeon).", "CCSD(T) of a molecule or a capped cluster in a triple-zeta basis, with MP2 in a quadruple-zeta one, in our DFT code, 2 runs (5 to 17 atoms): 48 to 391 s each on 16 vCPUs (AMD EPYC, Intel Xeon).", "CCSD(T) of a molecule or a capped cluster in a triple-zeta basis, with MP2 in a quadruple-zeta one, in our DFT code, 3 runs (19 atoms): 87 to 1,279 s each on 32 vCPUs (AMD EPYC, Intel Xeon)."]}